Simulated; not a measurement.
{"formula": "NaLiOsBr6", "space_group": "P-31c", "property": "relaxed structure and formation energy", "method": {"name": "r²SCAN+rVV10", "program": "dft"}, "notes": ["A learned potential took the relaxation's first steps, and DFT finished it. No distortion of lower symmetry was looked for, except any that an order of spins or orbitals brings, so the crystal may be unstable against one.", "The values with spin–orbit coupling rest on a further run, with no atom moved and the spins started along c. All the others leave it out.", "The hull is built from a list of measured and predicted phases of these elements, in the same method. Most of those were relaxed by a learned potential and then loosely by DFT, which in a few left the potential's cell as it was.", "In our tests the cohesive energies of 22 transition metals missed by 0.4 eV per atom on average, and a compound carries its elements' errors in proportion.", "The formation energy is relative to bcc Na, bcc Li, hcp Os and solid Br₂.", "Our list of phases has no other structure of this formula, so none was compared.", "Its gap is called direct or indirect in the zone of the magnetic cell, which is twice as large as the crystal's primitive cell and folds its bands.", "Without a U, the gap in r²SCAN+rVV10 of a compound with moments on an open d shell can be several times too narrow.", "The magnetic orders were compared without spin–orbit coupling, which is strong on Os, and can change which is lowest.", "r²SCAN+rVV10 can choose the wrong magnetic order, or give one to a crystal that really has none."], "caution": "Some of these results are doubtful; see the notes after them.", "structure": {"cell": {"a": 6.665, "c": 12.398}, "sites": [["Na", "2b", 0, 0, 0], ["Li", "2c", "1/3", "2/3", 0.25], ["Os", "2d", "2/3", "1/3", 0.25], ["Br", "12i", 0.0206, 0.3695, 0.6339]], "relaxed_in": "r²SCAN+rVV10", "before_relaxation": {"source": "a calculated one from the Alexandria database", "space_group": "P-31c", "cell": {"a": 6.794, "c": 12.851}, "sites": [["Na", "2b", 0, 0, 0], ["Li", "2c", "1/3", "2/3", 0.25], ["Os", "2d", "2/3", "1/3", 0.25], ["Br", "12i", 0.0231, 0.3739, 0.6376]]}}, "values": {"formation_energy_eV_per_atom": -0.875, "energy_above_hull_meV_per_atom": 32, "cohesive_energy_eV_per_atom": 3.12, "band_gap_eV": 0.33, "gap_is_direct": true, "least_direct_gap_eV": 0.33, "density_g_per_cm3": 4.87, "volume_Å3_per_atom": 26.5, "magnetic_order": "antiferromagnetic", "kind_of_order_is_decided_in_this_method": true, "net_moment_μB_per_formula_unit": 0.0, "formation_energy_with_spin_orbit_eV_per_atom": -0.883, "band_gap_with_spin_orbit_eV": 0.37, "dimensions_of_bonding": 3, "is_polar": false, "nearest_neighbours_Å": {"Os–Br": 2.49, "Li–Br": 2.67, "Na–Br": 2.92}, "neighbours": {"Na": "6 Br at 2.92 Å [NaBr₆ octahedron]", "Li": "6 Br at 2.67 Å [LiBr₆ octahedron, angles 80 to 94°]", "Os": "6 Br at 2.49 Å [OsBr₆ octahedron]", "Br": "1 Os at 2.49 Å, 1 Li at 2.67 Å and 1 Na at 2.92 Å"}, "shortest_distances_of_other_pairs_Å": {"Li–Os": 3.85}, "lowest_mixture_of_other_formulas": [{"formula": "OsBr4", "space_group": "Cmmm", "share_of_atoms": 0.556, "formation_energy_eV_per_atom": -0.218, "structure_is_by_analogy": true}, {"formula": "LiBr", "space_group": "Fm-3m", "share_of_atoms": 0.222, "formation_energy_eV_per_atom": -1.736, "structure_is_from": "the Materials Project"}, {"formula": "NaBr", "space_group": "Fm-3m", "share_of_atoms": 0.222, "formation_energy_eV_per_atom": -1.8, "structure_is_from": "the Materials Project"}], "energy_above_that_mixture_meV_per_atom": 32}, "notes_on_the_results": {"notes": ["Through its 6 Br, Na shares corners with 6 Li and 6 Os. Through its 6 Br, Li shares edges with 3 Os, and corners with 6 Na. Through its 6 Br, Os shares edges with 3 Li, and corners with 6 Na.", "In its magnetic order, a distortion strains the crystal by up to 0.3% and shifts atoms by up to 0.02 Å, which is averaged out in the structure that is given.", "Spin–orbit coupling changes the gap by at most a third, and on average narrows the direct gaps by under a third of the least one, so the bands are taken not to be inverted by it. Its band edges weren't searched for again with spin–orbit coupling, so its gap with that may be too wide.", "By the formula's charges, its Os has four 5d electrons, and in an octahedron spin–orbit coupling usually leaves such an ion with no moment (J = 0). So the real crystal may well have no moments on Os, and no order of them. In our tests K₂OsBr₆ and Ba₂YIrO₆ kept their moments even with the coupling, though both are really non-magnetic (Warzanowski et al., doi:10.1103/PhysRevB.108.125120, 2023; and Hammerath et al., arXiv:1707.06027, 2017)."], "on_the_method": {"known_error": "On compounds with a large volume per atom in our tests, it missed measured formation enthalpies by 0.06 eV per atom and volumes by 1.7% on average. Its competing phases and elements may have used any of our builds. Put on one zero, their energies agreed within 0.13 meV per atom in nine of ten, but about one magnetic run in fifty ended in another state."}}, "run_times": {"relaxation_and_ground_state": ["The learned potential PET-MAD, first guess at the structure, which DFT may not use (18 atoms): 12 s on 4 vCPUs (AMD EPYC).", "r²SCAN+rVV10 single point, 2 runs (18 atoms): 19 s (75 k-points, light settings) and 27 s (32 k-points, spin-polarised) on 4 vCPUs (Intel Xeon).", "r²SCAN+rVV10 single point, 17 runs (spin-polarised): from 3 s (18 atoms, 48 k-points, light settings) to 88 s (36 atoms, 48 k-points, light settings) on 16 vCPUs, summing to 9.8 min.", "r²SCAN+rVV10 relaxation, 8 runs (spin-polarised): from 22 s (18 atoms, 108 k-points, 6 steps) to 5.0 min (36 atoms, 24 k-points, 6 steps) on 16 vCPUs (Intel Xeon), summing to 17 min.", "r²SCAN+rVV10 single point with band energies, 3 runs (36 atoms, spin-polarised): from 47 s (16 k-points, bands at 12 k-points) to 2.1 min (54 k-points, bands at 68 k-points) on 16 vCPUs (Intel Xeon), summing to 4.0 min.", "r²SCAN+rVV10+SOC single point with band energies (36 atoms, 16 k-points, bands at 12 k-points): 4.2 min on 16 vCPUs (Intel Xeon).", "Together these used 9.3 vCPU-hours."]}}